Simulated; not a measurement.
{"material": "Os on InGaAs₂(110)", "family": "semiconductors under one contact", "design": {"semiconductor": "InGaAs2", "face": "(110)", "contact": "Os"}, "name": "Os on InGaAs₂(110)", "semiconductor": "InGaAs2", "semiconductor_face": "(110)", "contact": "Os", "contact_structure": "hcp", "contact_space_group": "P6_3/mmc", "spin": "none, so any magnetic order is left out", "terminating_element": null, "segregated_element": null, "method": "Periodic cells of alternating semiconductor and contact, each with two interfaces and its own orientation of the contact, which takes the strain. The learned potential PET-MAD chose each cell's endings and arrangement. Our DFT code then relaxed all but the semiconductor's middle in r²SCAN (PAW, 480 eV). A barrier joins r²SCAN's Fermi level to the bulk's HSE06 band edges through the electrostatic potential in that middle, with spin–orbit coupling in the valence edge. It and the interface energy are means of the cell's two interfaces. The interface energy is against the bulk semiconductor and the strained contact, whose strain energy is the learned potential's, at the chemical potentials given, which are in the middle of any range that is left free, and against the pure element for any added atoms. That with no reservoir has each cell at the potentials that favour it least, of those that the two crystals allow with the difference between the two mixed elements held as given. A relaxation has settled once its forces are under 0.12 eV/Å and the next step promises under 0.03 eV, or once they are under 0.35 eV/Å and two steps have gained under 0.03 eV.", "check_against_measurements": {"summary": "The calculated electron barriers were compared with 84 published values, for cleanly laid metals and a few silicides on 16 semiconductors, and their difference between two semiconductors under one contact was 0.42 eV off (root mean square), or 0.38 eV without two partly finished cases. Diamond, SiC, GaN and ZnO were then set aside, as their barriers had been 0.6 to 1.2 eV off in separate checks of changing the contact, and on the other eleven it was 0.30 eV off, against 0.58 eV for predicting none, with barriers that were 0.16 eV too low on average, and nearly 0.4 eV on ZnS, ZnTe and CdTe. The difference between two contacts on one III–V crystal was worse than predicting none, and so was that between two nitrides or other such compounds on Si or Ge. On Ge, counting a later comparison, six of the seven contacts that were calculated under 0.35 eV measure 0.49 to 0.60. The ordered alloys, InAs, GaSb, AlSb, AlP, BP, BAs, BeTe, CdSe, the polar faces of CdS, compound contacts on any of these but Si and Ge, hole barriers, interface energies and the effect of changing the face are unchecked.", "properties": {"electron barrier": {"bar": "missed, with an error in a change of 0.42 eV, against a bar of 0.40 and 1.50 for predicting no change, once two partly finished cases are counted", "least_change_taken_as_resolved": "0.45 eV"}}, "failed": {"a barrier's change between two contacts on one III–V crystal": "an error in a change of 0.22 eV, against a bar of 0.40 and 0.17 for predicting no change", "a barrier's change between two nitrides or other such compounds on Si or Ge": "an error in a change of 0.36 eV, against a bar of 0.40 and 0.26 for predicting no change"}}, "notes": ["with one cell, the barrier is that of the arrangement found, and another search could give a different one", "arsenic's chemical potential is against its layers as r²SCAN relaxed them, which lie much further apart than in grey arsenic", "every interface is clean and at 0 K; the search lets the outer 3 to 4 Å of each crystal mix, which for a reactive metal can take up most or all of the contact, as that may be only 11 Å thick", "the search is short and can miss the lowest arrangement, and the barriers have no image lowering or band bending", "the k-mesh is shifted to leave out the zone's centre, so states at a band's very edge aren't sampled; a negative barrier means that the Fermi level lies in the band, and its size is rough", "VASP supplied the band edges' small steps from the k-mesh to the true extrema, and the spin–orbit shift", "the two mixed elements' chemical potentials differ as the energies of formation of InAs and GaAs do, or as nearly as the contact allows", "InGaAs₂ is an ordered crystal, which stands for the alloy with equal parts"], "caution": "Some of these results are doubtful; see the notes after them.", "electron_barrier_eV": -0.57, "hole_barrier_eV": 1.09, "hse06_band_gap_eV": 0.52, "interface_energy_J_per_m2": 1.49, "interface_energy_with_no_reservoir_J_per_m2": 1.55, "values_are": "means over the cells", "cells_without_a_result": 0, "barrier_standard_error_eV": 0.14, "barrier_standard_error_is": "from the 0.14 eV by which such a contact's cells usually scatter", "chemical_potentials_against_the_elements_eV": {"In": -0.36, "Ga": -0.49, "As": -0.36, "Os": 0.0}, "cells": [{"contact_face": "(0001)", "contact_strains_percent": [1.2, -0.1], "area_angstrom2": 98.4, "formula": "As54Ga28In24Os120", "electron_barrier_eV": -0.57, "hole_barrier_eV": 1.09, "interface_energy_J_per_m2": 1.49, "k_mesh": [4, 2, 1], "largest_force_eV_per_angstrom": 0.054, "relaxation_settled": true, "thickest_mixed_layer_angstrom": 0.0, "contact_atoms": 120, "contact_atoms_over_3.6_angstrom_from_the_semiconductors": 90, "structure_from_the_learned_potential": {"lattice_angstrom": [[-8.308, 0.0, 0.0], [-4.154, -11.84, 0.0], [-1.395, 5.222, 44.504]], "species": ["Os", "Os", "Os", "Os", "Os", "Os", "Os", "Os", "Os", "Os", "Os", "Os", "Os", "Os", "Os", "Os", "Os", "Os", "Os", "Os", "Os", "Os", "Os", "Os", "Os", "Os", "Os", "Os", "Os", "Os", "As", "As", "As", "As", "As", "Ga", "Ga", "Ga", "Ga", "In", "As", "As", "As", "As", "In", "In", "In", "Ga", "Ga", "Ga", "Ga", "As", "As", "As", "As", "As", "In", "As", "In", "As", "In", "As", "In", "Ga", "As", "Ga", "As", "Ga", "As", "Ga", "As", "As", "In", "As", "In", "As", "In", "As", "In", "Ga", "As", "Ga", "As", "Ga", "As", "Ga", "As", "As", "In", "As", "In", "As", "In", "As", "In", "Ga", "As", "Ga", "As", "Ga", "As", "Ga", "As", "As", "As", "As", "As", "In", "In", "In", "In", "Ga", "Ga", "As", "Ga", "Ga", "As", "As", "As", "In", "As", "As", "In", "As", "In", "As", "In", "Ga", "Ga", "Ga", "Ga", "As", "As", "As", "As", "As", "Os", "Os", "Os", "Os", "Os", "Os", "Os", "Os", "Os", "Os", "Os", "Os", "Os", "Os", "Os", "Os", "Os", "Os", "Os", "Os", "Os", "Os", "Os", "Os", "Os", "Os", "Os", "Os", "Os", "Os", "Os", "Os", "Os", "Os", "Os", "Os", "Os", "Os", "Os", "Os", "Os", "Os", "Os", "Os", "Os", "Os", "Os", "Os", "Os", "Os", "Os", "Os", "Os", "Os", "Os", "Os", "Os", "Os", "Os", "Os", "Os", "Os", "Os", "Os", "Os", "Os", "Os", "Os", "Os", "Os", "Os", "Os", "Os", "Os", "Os", "Os", "Os", "Os", "Os", "Os", "Os", "Os", "Os", "Os", "Os", "Os", "Os", "Os", "Os", "Os"], "cartesian_positions_angstrom": [[-2.073, -1.544, -15.863], [-6.228, -8.65, -15.838], [-4.848, -1.551, -15.832], [-4.845, -11.024, -15.839], [-7.607, -1.552, -15.832], [-7.61, -11.024, -15.837], [-10.382, -6.279, -15.811], [-3.46, -3.913, -15.811], [-8.995, -3.913, -15.81], [-10.381, -11.027, -15.815], [-3.455, -8.656, -15.81], [-9.0, -8.657, -15.808], [-4.85, -6.278, -15.78], [-7.605, -6.278, -15.78], [-6.227, -3.929, -15.768], [-2.072, -3.136, -13.737], [-0.726, -0.768, -13.723], [-11.749, -10.249, -13.73], [-9.015, -10.25, -13.728], [-3.419, -0.769, -13.722], [-6.226, -0.756, -13.714], [-10.381, -7.9, -13.716], [-7.641, -7.89, -13.693], [-4.813, -7.89, -13.694], [-3.419, -5.48, -13.679], [-9.035, -5.48, -13.678], [-4.817, -3.112, -13.685], [-6.226, -10.295, -13.7], [-7.635, -3.113, -13.683], [-6.228, -5.518, -13.57], [-6.228, -8.756, -11.858], [-10.384, -9.51, -11.83], [-2.072, -0.014, -11.754], [-6.225, -3.83, -11.764], [-2.076, -4.591, -11.737], [-7.682, -1.068, -11.654], [-4.776, -1.029, -11.648], [-7.975, -6.416, -11.615], [-4.481, -6.421, -11.615], [-2.071, -3.022, -9.521], [-4.209, -1.5, -9.307], [-8.238, -1.506, -9.304], [-8.273, -7.153, -9.275], [-4.176, -7.154, -9.274], [-10.379, -8.707, -9.34], [-6.226, -8.768, -9.191], [-6.223, -3.131, -9.161], [-8.276, -0.014, -7.282], [-4.184, -0.016, -7.282], [-8.36, -5.878, -7.191], [-4.098, -5.879, -7.191], [-10.383, -10.444, -7.362], [-6.229, -10.536, -7.309], [-2.075, -4.492, -7.318], [-6.228, -4.675, -7.149], [-8.308, -7.283, -5.193], [-10.385, -8.88, -5.193], [-4.154, -7.283, -5.193], [-6.231, -8.88, -5.193], [-4.154, -1.363, -5.193], [-6.231, -2.96, -5.193], [-8.308, -1.363, -5.193], [-2.077, -2.96, -5.193], [-8.308, -5.92, -3.116], [-10.385, -10.478, -3.116], [-4.154, -5.92, -3.116], [-6.231, -10.478, -3.116], [-4.154, 0.0, -3.116], [-6.231, -4.557, -3.116], [-8.308, 0.0, -3.116], [-2.077, -4.557, -3.116], [-8.308, -7.283, -1.038], [-10.385, -8.88, -1.038], [-4.154, -7.283, -1.038], [-6.231, -8.88, -1.038], [-4.154, -1.363, -1.038], [-6.231, -2.96, -1.038], [-8.308, -1.363, -1.038], [-2.077, -2.96, -1.038], [-8.308, -5.92, 1.038], [-10.385, -10.478, 1.038], [-4.154, -5.92, 1.038], [-6.231, -10.478, 1.038], [-4.154, 0.0, 1.038], [-6.231, -4.557, 1.038], [-8.308, 0.0, 1.038], [-2.077, -4.557, 1.038], [-8.308, -7.283, 3.116], [-10.385, -8.88, 3.116], [-4.154, -7.283, 3.116], [-6.231, -8.88, 3.116], [-4.154, -1.363, 3.116], [-6.231, -2.96, 3.116], [-8.308, -1.363, 3.116], [-2.077, -2.96, 3.116], [-8.308, -5.92, 5.193], [-10.385, -10.478, 5.193], [-4.154, -5.92, 5.193], [-6.231, -10.478, 5.193], [-4.154, 0.0, 5.193], [-6.231, -4.557, 5.193], [-8.308, 0.0, 5.193], [-2.077, -4.557, 5.193], [-8.325, -7.312, 7.268], [-4.14, -7.312, 7.268], [-8.31, -1.365, 7.272], [-4.158, -1.365, 7.272], [-6.234, -2.935, 7.226], [-2.08, -2.954, 7.272], [-6.233, -8.902, 7.279], [-10.387, -8.92, 7.277], [-8.364, -5.862, 9.253], [-4.11, -5.862, 9.252], [-6.237, -4.626, 9.24], [-8.274, -0.056, 9.362], [-4.196, -0.057, 9.364], [-6.235, -10.599, 9.341], [-2.082, -4.466, 9.435], [-10.388, -10.485, 9.423], [-6.232, -8.844, 11.205], [-8.269, -7.228, 11.302], [-4.195, -7.224, 11.302], [-6.231, -3.094, 11.287], [-8.242, -1.456, 11.422], [-10.389, -8.75, 11.394], [-4.218, -1.458, 11.424], [-2.076, -3.026, 11.704], [-4.527, -6.603, 13.643], [-7.955, -6.611, 13.645], [-7.618, -0.602, 13.679], [-4.849, -0.616, 13.681], [-2.087, -4.852, 13.805], [-6.243, -4.02, 13.805], [-10.393, -9.788, 13.83], [-2.083, -0.321, 13.861], [-6.239, -8.999, 13.851], [-6.236, -5.774, 15.611], [-7.632, -8.172, 15.725], [-4.843, -8.172, 15.726], [-9.03, -5.775, 15.732], [-6.237, -10.515, 15.731], [-3.446, -5.775, 15.733], [-8.997, -10.529, 15.739], [-11.784, -10.529, 15.742], [-4.854, -3.398, 15.758], [-10.392, -8.166, 15.749], [-7.62, -3.397, 15.76], [-0.698, -1.098, 15.775], [-6.238, -1.079, 15.772], [-3.468, -1.098, 15.775], [-2.082, -3.4, 15.8], [-7.612, -5.016, 17.818], [-4.864, -5.016, 17.817], [-6.238, -7.367, 17.811], [-10.391, -9.739, 17.838], [-6.238, -2.646, 17.856], [-7.624, -9.746, 17.853], [-4.851, -9.747, 17.854], [-4.851, -0.27, 17.869], [-7.624, -0.27, 17.87], [-9.008, -7.366, 17.854], [-3.467, -7.367, 17.855], [-2.083, -4.995, 17.878], [-2.084, -0.279, 17.904], [-3.469, -2.641, 17.908], [-9.006, -2.641, 17.91], [-3.475, -5.792, 20.027], [-6.237, -5.798, 20.019], [-4.856, -8.16, 20.023], [-8.998, -5.792, 20.028], [-7.618, -8.16, 20.023], [-6.237, -10.527, 20.036], [-10.391, -8.162, 20.029], [-9.009, -10.526, 20.036], [-3.473, -1.056, 20.051], [-11.772, -10.526, 20.036], [-6.237, -1.058, 20.041], [-4.859, -3.436, 20.04], [-0.693, -1.055, 20.051], [-7.614, -3.437, 20.041], [-2.083, -3.43, 20.059], [-3.47, -7.378, 22.183], [-6.238, -7.378, 22.184], [-4.853, -9.745, 22.19], [-9.006, -7.378, 22.184], [-7.623, -9.745, 22.192], [-2.084, -0.271, 22.203], [-10.392, -9.745, 22.191], [-4.855, -0.271, 22.2], [-3.472, -2.642, 22.201], [-7.62, -0.271, 22.199], [-6.238, -2.641, 22.196], [-4.856, -5.012, 22.19], [-9.003, -2.642, 22.201], [-7.62, -5.012, 22.191], [-2.084, -5.013, 22.192], [-3.469, -5.797, 24.347], [-6.237, -5.797, 24.348], [-4.852, -8.167, 24.346], [-9.007, -5.796, 24.347], [-7.622, -8.165, 24.347], [-6.235, -10.532, 24.358], [-10.393, -8.166, 24.347], [-9.01, -10.532, 24.358], [-3.469, -1.058, 24.361], [-11.776, -10.534, 24.357], [-6.239, -1.058, 24.361], [-4.855, -3.426, 24.356], [-0.696, -1.058, 24.361], [-7.621, -3.426, 24.356], [-2.082, -3.426, 24.356], [-3.469, -7.378, 26.498], [-6.232, -7.38, 26.499], [-4.846, -9.753, 26.516], [-9.014, -7.379, 26.499], [-7.623, -9.754, 26.507], [-2.079, -0.277, 26.521], [-10.401, -9.753, 26.516], [-4.86, -0.277, 26.521], [-3.469, -2.641, 26.512], [-7.623, -0.272, 26.528], [-6.237, -2.636, 26.52], [-4.851, -5.01, 26.5], [-9.01, -2.637, 26.52], [-7.623, -5.008, 26.505], [-2.087, -5.01, 26.501]]}, "structure_relaxed_in_r2scan": {"lattice_angstrom": [[-8.308, 0.0, 0.0], [-4.154, -11.84, 0.0], [-1.393, 5.131, 44.469]], "species": ["Os", "Os", "Os", "Os", "Os", "Os", "Os", "Os", "Os", "Os", "Os", "Os", "Os", "Os", "Os", "Os", "Os", "Os", "Os", "Os", "Os", "Os", "Os", "Os", "Os", "Os", "Os", "Os", "Os", "Os", "As", "As", "As", "As", "As", "Ga", "Ga", "Ga", "Ga", "In", "As", "As", "As", "As", "In", "In", "In", "Ga", "Ga", "Ga", "Ga", "As", "As", "As", "As", "As", "In", "As", "In", "As", "In", "As", "In", "Ga", "As", "Ga", "As", "Ga", "As", "Ga", "As", "As", "In", "As", "In", "As", "In", "As", "In", "Ga", "As", "Ga", "As", "Ga", "As", "Ga", "As", "As", "In", "As", "In", "As", "In", "As", "In", "Ga", "As", "Ga", "As", "Ga", "As", "Ga", "As", "As", "As", "As", "As", "In", "In", "In", "In", "Ga", "Ga", "As", "Ga", "Ga", "As", "As", "As", "In", "As", "As", "In", "As", "In", "As", "In", "Ga", "Ga", "Ga", "Ga", "As", "As", "As", "As", "As", "Os", "Os", "Os", "Os", "Os", "Os", "Os", "Os", "Os", "Os", "Os", "Os", "Os", "Os", "Os", "Os", "Os", "Os", "Os", "Os", "Os", "Os", "Os", "Os", "Os", "Os", "Os", "Os", "Os", "Os", "Os", "Os", "Os", "Os", "Os", "Os", "Os", "Os", "Os", "Os", "Os", "Os", "Os", "Os", "Os", "Os", "Os", "Os", "Os", "Os", "Os", "Os", "Os", "Os", "Os", "Os", "Os", "Os", "Os", "Os", "Os", "Os", "Os", "Os", "Os", "Os", "Os", "Os", "Os", "Os", "Os", "Os", "Os", "Os", "Os", "Os", "Os", "Os", "Os", "Os", "Os", "Os", "Os", "Os", "Os", "Os", "Os", "Os", "Os", "Os"], "cartesian_positions_angstrom": [[-2.075, -1.448, -15.866], [-6.227, -8.544, -15.857], [-4.85, -1.452, -15.843], [-4.838, -10.907, -15.853], [-7.604, -1.452, -15.843], [-7.618, -10.908, -15.851], [-10.382, -6.191, -15.818], [-3.463, -3.795, -15.823], [-8.994, -3.795, -15.822], [-10.383, -10.912, -15.843], [-3.46, -8.542, -15.799], [-8.997, -8.543, -15.801], [-4.846, -6.178, -15.826], [-7.613, -6.176, -15.827], [-6.229, -3.808, -15.815], [-2.079, -3.036, -13.762], [-0.724, -0.646, -13.757], [-11.736, -10.136, -13.759], [-9.03, -10.14, -13.761], [-3.418, -0.648, -13.754], [-6.229, -0.644, -13.739], [-10.381, -7.798, -13.601], [-7.609, -7.746, -13.707], [-4.847, -7.745, -13.705], [-3.447, -5.36, -13.741], [-9.013, -5.362, -13.737], [-4.853, -3.028, -13.693], [-6.229, -10.183, -13.721], [-7.605, -3.029, -13.696], [-6.228, -5.376, -13.738], [-6.228, -8.623, -11.887], [-10.381, -9.62, -11.775], [-2.068, 0.082, -11.79], [-6.23, -3.925, -11.777], [-2.075, -4.486, -11.749], [-7.668, -1.16, -11.717], [-4.788, -1.166, -11.718], [-8.738, -6.8, -11.657], [-3.715, -6.801, -11.658], [-2.074, -2.99, -9.508], [-4.226, -1.509, -9.329], [-8.229, -1.509, -9.329], [-8.367, -7.233, -9.252], [-4.087, -7.234, -9.253], [-10.38, -8.9, -9.22], [-6.227, -8.728, -9.239], [-6.228, -3.167, -9.203], [-8.31, -0.052, -7.309], [-4.149, -0.052, -7.309], [-8.38, -5.883, -7.212], [-4.077, -5.884, -7.213], [-10.383, -10.559, -7.245], [-6.229, -10.508, -7.326], [-2.075, -4.477, -7.309], [-6.229, -4.688, -7.157], [-8.308, -7.283, -5.193], [-10.385, -8.88, -5.193], [-4.154, -7.283, -5.193], [-6.231, -8.88, -5.193], [-4.154, -1.363, -5.193], [-6.231, -2.96, -5.193], [-8.308, -1.363, -5.193], [-2.077, -2.96, -5.193], [-8.308, -5.92, -3.116], [-10.385, -10.478, -3.116], [-4.154, -5.92, -3.116], [-6.231, -10.478, -3.116], [-4.154, 0.0, -3.116], [-6.231, -4.557, -3.116], [-8.308, 0.0, -3.116], [-2.077, -4.557, -3.116], [-8.308, -7.283, -1.038], [-10.385, -8.88, -1.038], [-4.154, -7.283, -1.038], [-6.231, -8.88, -1.038], [-4.154, -1.363, -1.038], [-6.231, -2.96, -1.038], [-8.308, -1.363, -1.038], [-2.077, -2.96, -1.038], [-8.308, -5.92, 1.038], [-10.385, -10.478, 1.038], [-4.154, -5.92, 1.038], [-6.231, -10.478, 1.038], [-4.154, 0.0, 1.038], [-6.231, -4.557, 1.038], [-8.308, 0.0, 1.038], [-2.077, -4.557, 1.038], [-8.308, -7.283, 3.116], [-10.385, -8.88, 3.116], [-4.154, -7.283, 3.116], [-6.231, -8.88, 3.116], [-4.154, -1.363, 3.116], [-6.231, -2.96, 3.116], [-8.308, -1.363, 3.116], [-2.077, -2.96, 3.116], [-8.308, -5.92, 5.193], [-10.385, -10.478, 5.193], [-4.154, -5.92, 5.193], [-6.231, -10.478, 5.193], [-4.154, 0.0, 5.193], [-6.231, -4.557, 5.193], [-8.308, 0.0, 5.193], [-2.077, -4.557, 5.193], [-8.326, -7.308, 7.258], [-4.14, -7.308, 7.258], [-8.31, -1.36, 7.263], [-4.157, -1.36, 7.263], [-6.233, -2.938, 7.247], [-2.079, -2.954, 7.286], [-6.233, -8.903, 7.299], [-10.387, -8.924, 7.296], [-8.365, -5.871, 9.27], [-4.105, -5.871, 9.27], [-6.235, -4.631, 9.237], [-8.277, -0.07, 9.383], [-4.192, -0.071, 9.384], [-6.235, -10.6, 9.34], [-2.081, -4.466, 9.425], [-10.388, -10.497, 9.414], [-6.238, -8.832, 11.203], [-8.279, -7.219, 11.321], [-4.196, -7.22, 11.321], [-6.236, -3.097, 11.292], [-8.245, -1.453, 11.44], [-10.391, -8.766, 11.399], [-4.223, -1.459, 11.439], [-2.077, -3.023, 11.711], [-4.505, -6.631, 13.694], [-7.968, -6.629, 13.695], [-7.611, -0.638, 13.721], [-4.86, -0.661, 13.723], [-2.086, -4.8, 13.817], [-6.242, -4.008, 13.814], [-10.391, -9.746, 13.821], [-2.08, -0.312, 13.864], [-6.239, -9.016, 13.866], [-6.238, -5.753, 15.667], [-7.612, -8.164, 15.765], [-4.862, -8.166, 15.765], [-9.04, -5.758, 15.752], [-6.236, -10.506, 15.762], [-3.435, -5.764, 15.752], [-9.028, -10.518, 15.761], [-11.754, -10.517, 15.762], [-4.871, -3.4, 15.79], [-10.392, -8.177, 15.759], [-7.603, -3.398, 15.791], [-0.708, -1.074, 15.791], [-6.239, -1.059, 15.809], [-3.458, -1.078, 15.788], [-2.085, -3.4, 15.814], [-7.621, -4.998, 17.841], [-4.854, -4.998, 17.839], [-6.236, -7.352, 17.857], [-10.39, -9.727, 17.863], [-6.237, -2.641, 17.886], [-7.633, -9.737, 17.862], [-4.843, -9.737, 17.863], [-4.844, -0.257, 17.881], [-7.633, -0.257, 17.883], [-9.016, -7.36, 17.864], [-3.458, -7.359, 17.864], [-2.084, -4.971, 17.888], [-2.083, -0.264, 17.916], [-3.47, -2.63, 17.911], [-9.005, -2.628, 17.91], [-3.471, -5.786, 20.01], [-6.236, -5.787, 20.0], [-4.852, -8.155, 20.004], [-9.002, -5.787, 20.008], [-7.621, -8.154, 20.004], [-6.237, -10.517, 20.016], [-10.392, -8.157, 20.008], [-9.008, -10.519, 20.021], [-3.472, -1.05, 20.03], [-11.772, -10.523, 20.019], [-6.238, -1.052, 20.018], [-4.857, -3.43, 20.026], [-0.695, -1.046, 20.03], [-7.619, -3.431, 20.016], [-2.082, -3.425, 20.037], [-3.466, -7.361, 22.174], [-6.235, -7.358, 22.181], [-4.85, -9.723, 22.181], [-9.006, -7.36, 22.18], [-7.621, -9.721, 22.18], [-2.082, -0.252, 22.194], [-10.391, -9.724, 22.187], [-4.852, -0.254, 22.187], [-3.47, -2.623, 22.188], [-7.619, -0.253, 22.188], [-6.238, -2.623, 22.188], [-4.854, -4.99, 22.182], [-9.002, -2.623, 22.186], [-7.619, -4.99, 22.192], [-2.081, -4.991, 22.186], [-3.468, -5.789, 24.323], [-6.236, -5.79, 24.328], [-4.852, -8.159, 24.321], [-9.011, -5.788, 24.328], [-7.623, -8.159, 24.323], [-6.241, -10.527, 24.323], [-10.392, -8.159, 24.321], [-9.008, -10.527, 24.329], [-3.468, -1.052, 24.328], [-11.778, -10.525, 24.328], [-6.238, -1.052, 24.338], [-4.855, -3.42, 24.329], [-0.702, -1.05, 24.333], [-7.624, -3.42, 24.321], [-2.086, -3.422, 24.328], [-3.466, -7.36, 26.489], [-6.229, -7.362, 26.492], [-4.854, -9.73, 26.494], [-9.014, -7.362, 26.491], [-7.622, -9.73, 26.49], [-2.088, -0.254, 26.509], [-10.393, -9.727, 26.497], [-4.849, -0.255, 26.503], [-3.469, -2.624, 26.512], [-7.623, -0.252, 26.497], [-6.235, -2.623, 26.498], [-4.848, -4.983, 26.483], [-9.009, -2.622, 26.502], [-7.622, -4.987, 26.488], [-2.088, -4.983, 26.487]]}}], "notes_on_the_results": {"notes": ["at electron barriers under 0.17 eV the Fermi level is inside r²SCAN's own conduction band, whose electrons may hold the barrier up", "the search could add or remove atoms at the chemical potentials given, as if from a reservoir, and the interface energy includes what that gained; had the two crystals been their only source, with pure elements left over or the alloy's proportions shifted, the same cells would give 1.55 J/m², or less if those elements reacted in turn", "the calculated gap is 0.2 to 0.4 eV narrower than the measured one"]}, "run_times": ["structure search with the learned potential PET-MAD, 3 runs (167 to 226 atoms): 639 to 970 s each on 16 vCPUs (AMD EPYC).", "r²SCAN relaxation in our DFT code (226 atoms): 1,153 s on 60 vCPUs (AMD EPYC).", "r²SCAN single point in our DFT code (226 atoms): 911 s on 60 vCPUs (AMD EPYC)."]}